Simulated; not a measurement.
{"formula": "TaNb14Sb", "space_group": "P4/mmm", "property": "plasma frequency and Fermi velocity", "method": {"name": "r²SCAN", "program": "The DFT code and BoltzTraP2 26.3.1", "known_error": "In our tests on 28 metals, its plasma frequencies missed the measured ones by 13% in the median and were mostly too high, most of all in the magnets Fe and FeSn, at 1.7 and 2.6 times the measured."}, "notes": ["BoltzTraP2 interpolated the bands from 80 irreducible k-points. The sums over the Fermi surface are at 300 K, without spin–orbit coupling. The plasma frequency is Drude's, unscreened. All electrons are taken to have one mean free path λ, which isn't calculated. Correlations that make electrons heavier are left out."], "structure": {"cell": {"a": 6.634, "c": 6.641}, "sites": [["Ta", "1a", 0, 0, 0], ["Nb", "1b", 0, 0, 0.5], ["Nb", "1d", 0.5, 0.5, 0.5], ["Nb", "2e", 0, 0.5, 0.5], ["Nb", "2f", 0, 0.5, 0], ["Nb", "8r", 0.2456, 0.2456, 0.2552], ["Sb", "1c", 0.5, 0.5, 0]], "relaxed_in": "r²SCAN", "starting_structure": "a calculated one from the Alexandria database"}, "values": {"plasma_frequency_eV": 5.17, "rms_fermi_velocity_1e5_m_per_s": 4.12, "resistivity_times_mean_free_path_1e-16_ohm_m2": 7.98, "lowest_plasma_frequency_eV": 5.15, "highest_plasma_frequency_eV": 5.23, "resistivity_times_mean_free_path_along_best_axis_1e-16_ohm_m2": 7.75, "resistivity_times_mean_free_path_along_worst_axis_1e-16_ohm_m2": 8.11}, "ground_state": {"method": "r²SCAN", "program": "dft", "energy_above_hull_meV_per_atom": 48, "magnetic_order": "none"}, "notes_on_the_results": {"notes": ["The plasma frequency is 5.15 eV in the ab plane and 5.23 along c, with a root mean square of 5.17. On their own k-mesh, these sums have 1.10 states per eV and atom at the Fermi level.", "The resistivity times λ is 8.11 × 10⁻¹⁶ Ω m² in the ab plane and 7.75 along c, with a harmonic mean of 7.98."]}, "run_times": {"this_property": ["r²SCAN single point with band energies, 3 runs (16 atoms, 150 k-points): from 13 s (bands at 36 k-points) to 33 s (bands at 320 k-points) on 16 vCPUs (Intel Xeon), summing to 63 s.", "BoltzTraP2, band interpolation and Boltzmann transport, 2 runs (16 atoms, 16 bands): 4 s (36 irreducible k-points) and 5 s (80 irreducible k-points) on 4 vCPUs (AMD EPYC).", "Together these used 17 vCPU-minutes."]}}